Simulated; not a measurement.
{"formula": "K2Ba3I8", "space_group": "C2/m", "property": "electric field gradients and quadrupole couplings", "method": {"name": "r²SCAN+rVV10", "program": "dft", "known_error": "In our tests on 74 crystals, 83 quadrupole couplings of various elements lay typically 10% from the measured ones, and within 25% four times in five, though small ones can be far off."}, "notes": ["The gradients are for atoms at rest. Vzz is the tensor's principal value of largest size. A coupling is the size of eQVzz/h, for the isotope's tabulated quadrupole moment Q (Stone, IAEA, INDC(NDS)-0833, 2021). A site's number counts its element's sites in the structure's order.", "Spin–orbit coupling is left out, which can move the gradients at and beside I. In our tests it moved some heavy elements' by next to nothing, and Bi's in Bi₂Se₃ by over half.", "The remaining notes are on the crystal's structure and ground state.", "The gap of a halide in r²SCAN+rVV10 is typically 25 to 35% too narrow, by our tests.", "With spin–orbit coupling a gap in r²SCAN+rVV10 is usually too narrow, so it needn't be nearer the real one than the gap without."], "caution": "Some of these results are doubtful; see the notes after them.", "values": {"sites": {"K": {"Vzz_1e21_V_per_m2": -0.52, "asymmetry": 0.92, "isotope": "39K", "quadrupole_coupling_size_MHz": 0.765, "highest_NQR_line_MHz": 0.433}, "Ba1": {"Vzz_1e21_V_per_m2": 2.97, "asymmetry": 0.67, "isotope": "137Ba", "quadrupole_coupling_size_MHz": 16.9, "highest_NQR_line_MHz": 9.08}, "Ba2": {"Vzz_1e21_V_per_m2": 1.05, "asymmetry": 0.02, "isotope": "137Ba", "quadrupole_coupling_size_MHz": 6.0, "highest_NQR_line_MHz": 3.0}, "I1": {"Vzz_1e21_V_per_m2": -3.92, "asymmetry": 0.81, "Vzz_axis": "at 86° to its shortest bond (to Ba)", "isotope": "127I", "quadrupole_coupling_size_MHz": 65.2, "highest_NQR_line_MHz": 17.8}, "I2": {"Vzz_1e21_V_per_m2": -8.23, "asymmetry": 0.52, "Vzz_axis": "at 83° to its shortest bond (to Ba)", "isotope": "127I", "quadrupole_coupling_size_MHz": 137, "highest_NQR_line_MHz": 39.2}, "I3": {"Vzz_1e21_V_per_m2": -4.34, "asymmetry": 0.64, "Vzz_axis": "towards a neighbouring K", "isotope": "127I", "quadrupole_coupling_size_MHz": 72.2, "highest_NQR_line_MHz": 20.3}}}, "structure": {"cell": {"a": 17.54, "b": 10.001, "c": 8.45, "beta": 109.58}, "sites": [["K", "4i", 0.2646, 0, 0.848], ["Ba", "2a", 0, 0, 0], ["Ba", "4h", 0, 0.2622, 0.5], ["I", "4i", 0.1143, 0, 0.4221], ["I", "4i", 0.3808, 0, 0.5814], ["I", "8j", 0.1211, 0.2337, 0.9108]], "relaxed_in": "r²SCAN+rVV10", "starting_structure": "a calculated one from the Alexandria database"}, "ground_state": {"method": "r²SCAN+rVV10", "program": "dft", "energy_above_hull_meV_per_atom": 97, "magnetic_order": "none"}, "notes_on_the_results": {"notes": ["By Löwdin's projections, I1's p orbital along the axis of Vzz holds 1.82 electrons, and the two across it 1.80 each on average; I2's p orbital along the axis of Vzz holds 1.89 electrons, and the two across it 1.81 each on average; I3's p orbital along the axis of Vzz holds 1.88 electrons, and the two across it 1.82 each on average. These counts move charge from anions to cations, so they compare only between sites with like neighbours, and to about 0.03 electron. In our tests an imbalance of under 0.2 electron followed the gradient poorly.", "Where the asymmetry is near 1, Vzz's sign and axis say little."]}, "run_times": {"this_property": ["r²SCAN+rVV10 single point with electric field gradients (13 atoms, 60 k-points): 21 s on 16 vCPUs (Intel Xeon).", "r²SCAN+rVV10 single point (13 atoms, 60 k-points): 18 s on 16 vCPUs (Intel Xeon).", "Together these used 10 vCPU-minutes."]}}